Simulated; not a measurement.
{"formula": "LaMg2GaN", "space_group": "Cmcm", "property": "relaxed structure and formation energy", "method": {"name": "r²SCAN", "program": "dft", "known_error": "On compounds other than oxides and halides in our tests, it missed measured formation enthalpies by 0.06 eV per atom and volumes by 1.6% on average. Its competing phases and elements may have used any of our builds. Put on one zero, their energies agreed within 0.13 meV per atom in nine of ten, but about one magnetic run in fifty ended in another state."}, "notes": ["A learned potential took the relaxation's first steps, and DFT finished it. No distortion of lower symmetry was looked for, except any that an order of spins or orbitals brings, so the crystal may be unstable against one.", "The hull is built from a list of measured and predicted phases of these elements, in the same method. Most of those were relaxed by a learned potential and then loosely by DFT, which in a few left the potential's cell as it was.", "The states at the Fermi level are averaged over about 0.1 eV.", "Our list of phases has no other structure of this formula, so none was compared."], "values": {"formation_energy_eV_per_atom": -0.714, "energy_above_hull_meV_per_atom": 84, "cohesive_energy_eV_per_atom": 3.71, "band_gap_eV": 0.0, "states_at_fermi_level_per_eV_per_atom": 0.19, "unenhanced_sommerfeld_coefficient_mJ_per_K2_per_mol_of_atoms": 0.44, "density_g_per_cm3": 4.73, "volume_Å3_per_atom": 19.06, "magnetic_order": "none", "dimensions_of_bonding": 3, "is_polar": false, "nearest_neighbours_Å": {"Mg–N": 2.06, "Mg–Ga": 2.69, "La–N": 2.73}, "neighbours": {"La": "4 N at 2.73 Å, 8 Mg (4 at 3.39 and 4 at 3.45 Å), 3 Ga (2 at 3.47 and 1 at 3.63 Å) and 4 La (2 at 3.69 and 2 at 4.01 Å)", "Mg": "1 N at 2.06 Å, 3 Ga (1 at 2.69 and 2 at 2.71 Å), 3 Mg (1 at 3.18 and 2 at 3.21 Å) and 4 La (2 at 3.39 and 2 at 3.45 Å)", "Ga": "6 Mg (2 at 2.69 and 4 at 2.71 Å) and 2 La at 3.47 Å", "N": "2 Mg at 2.06 Å (180° apart) and 4 La at 2.73 Å [NMg₂La₄ octahedron, angles 85 to 95°]"}, "shortest_distances_of_other_pairs_Å": {"Ga–Ga": 3.69}, "lowest_mixture_of_other_formulas": [{"formula": "LaMg2Ga2", "space_group": "I4/mmm", "share_of_atoms": 0.5, "formation_energy_eV_per_atom": -0.523, "structure_is_from": "OQMD"}, {"formula": "Mg3N2", "space_group": "Ia-3", "share_of_atoms": 0.263, "formation_energy_eV_per_atom": -0.922, "structure_is_from": "the Materials Project"}, {"formula": "LaN", "space_group": "I4mm", "share_of_atoms": 0.19, "formation_energy_eV_per_atom": -1.531, "structure_is_from": "our own calculations"}, {"formula": "La2Mg17", "space_group": "P6_3/mmc", "share_of_atoms": 0.048, "formation_energy_eV_per_atom": -0.093, "structure_is_from": "the Materials Project"}], "energy_above_that_mixture_meV_per_atom": 84}, "structure": {"cell": {"a": 3.694, "b": 13.14, "c": 7.853}, "sites": [["La", "4c", 0, 0.4682, 0.25], ["Mg", "8f", 0, 0.1543, 0.0477], ["Ga", "4c", 0, 0.7443, 0.25], ["N", "4a", 0, 0, 0]], "relaxed_in": "r²SCAN", "before_relaxation": {"source": "a calculated one from the Alexandria database", "space_group": "Cmcm", "cell": {"a": 3.668, "b": 13.339, "c": 7.902}, "sites": [["La", "4c", 0, 0.4696, 0.25], ["Mg", "8f", 0, 0.1533, 0.0482], ["Ga", "4c", 0, 0.7471, 0.25], ["N", "4a", 0, 0, 0]]}}, "notes_on_the_results": {"notes": ["Through its 4 N, La shares edges with 4 La, and corners with 4 La (La–N–La 180°). That count leaves out Mg and Ga.", "The formation energy is relative to double hcp La, hcp Mg, α-Ga and N₂ molecules.", "The LaN in the mixture lies 12 meV per atom below a measured form, which is in space group Fm-3m (COD 1537959).", "No moments survive from a start with parallel spins."]}, "run_times": {"relaxation_and_ground_state": ["The learned potential PET-MAD, first guess at the structure, which DFT may not use (10 atoms): 10 s on 4 vCPUs (Intel Xeon).", "r²SCAN single point, 4 runs (10 atoms): from 12 s (192 k-points, light settings) to 25 s (540 k-points) on 4 vCPUs (Intel Xeon), summing to 81 s.", "r²SCAN relaxation, 2 runs (10 atoms): 8 s (540 k-points, 5 steps) and 11 s (240 k-points, 6 steps) on 16 vCPUs (AMD EPYC).", "r²SCAN single point with band energies (10 atoms, 270 k-points, bands at 208 k-points): 10 s on 16 vCPUs (AMD EPYC).", "Together these used 14 vCPU-minutes."]}}